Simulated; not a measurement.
{"formula": "Ba3Pt2O9", "space_group": "R-3c", "property": "band gap", "method": {"name": "HSE06, without phonons or spin–orbit coupling", "program": "dft", "known_error": "In our tests HSE06 and r²SCAN disagreed on which magnets are half-metals, as on Co₂MnSi and Co₂FeSi, and we have no test of one spin's gap against measurement."}, "notes": ["HSE06 exaggerates a metal's splitting of the spins, and can make a half-metal of one that really has no such gap, or no moments.", "The calculation keeps the crystal's symmetry, so it could miss a gap that needs orbitals or charges to order, or atoms to pair.", "Spin–orbit coupling, which is left out, can open a gap in a partly filled 4d or 5d shell.", "The remaining notes are on the crystal's structure and ground state.", "Without a U, r²SCAN can turn an insulating oxide or halide with moments into a metal.", "The magnetic orders were compared without spin–orbit coupling, which is strong on Pt, and can change which is lowest.", "r²SCAN can give a metal moments that are too large, or that the real one lacks, and can choose the wrong order."], "caution": "The crystal's structure or ground state is in some doubt; see the notes after the results.", "structure": {"cell": {"a": 10.061, "c": 13.856}, "sites": [["Ba", "18e", 0.3379, 0, 0.25], ["Pt", "12c", 0, 0, 0.1506], ["O", "18e", 0.8494, 0, 0.25], ["O", "36f", 0.0019, 0.1648, 0.4173]], "relaxed_in": "r²SCAN", "starting_structure": "a calculated one from the Alexandria database"}, "values": {"band_gap_eV": 0.0, "gap_of_one_spin_eV": 3.96, "sizes_of_the_largest_moments_within_atomic_spheres_μB": {"Pt": 0.46, "O": 0.41}}, "ground_state": {"method": "r²SCAN", "program": "dft", "energy_above_hull_meV_per_atom": 68, "band_gap_eV": 0.0, "band_gap_with_spin_orbit_eV": 0.0, "magnetic_order": "ferromagnetic"}, "notes_on_the_results": {"notes": ["The valence and conduction bands overlap, by at least 0.06 eV.", "It is a half-metal in HSE06: the majority spin has a gap of 3.96 eV, with the Fermi level about 0.9 eV above the gap's lower edge.", "In r²SCAN it is a half-metal too.", "The remaining notes are on the crystal's structure and ground state.", "Spin–orbit coupling takes the ground state's density of states at the Fermi level from 0.29 to 0.46 per eV per atom.", "By the formula's charges, its Pt has four 5d electrons, and in an octahedron spin–orbit coupling usually leaves such an ion with no moment (J = 0). So the real crystal may well have no moments on Pt, and no order of them. In our tests K₂OsBr₆ and Ba₂YIrO₆ kept their moments even with the coupling, though both are really non-magnetic (Warzanowski et al., doi:10.1103/PhysRevB.108.125120, 2023; and Hammerath et al., arXiv:1707.06027, 2017)."]}, "run_times": {"this_property": ["HSE06 single point with band energies, 2 runs (28 atoms, 50 k-points, bands at 12 k-points, spin-polarised): 2.0 to 2.3 min each on 32 vCPUs (AMD EPYC).", "PBEsol+U single point, 4 runs (28 atoms, 2×2×2 k-mesh, spin-polarised): 10 to 18 s each on 4 vCPUs (AMD EPYC), summing to 53 s.", "PBEsol+U search for the lowest filling of the orbitals (28 atoms, 2×2×2 k-mesh, spin-polarised, light settings): 4.2 min on 4 vCPUs (AMD EPYC).", "Together these used 2.6 vCPU-hours."]}}